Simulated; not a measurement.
{"formula": "CaAg4Al6", "space_group": "P-6m2", "property": "Bader charges", "method": {"name": "r²SCAN, with Bader's analysis of the density", "program": "our DFT code", "known_error": "In our tests on over 100 crystals, our DFT code's and VASP's mean charges of an element differed by 0.01 e in the median, and by about 0.3 e at most, in perchlorates, where our DFT code's match a calculation with all the electrons."}, "notes": ["Sites are numbered by element in the order of the structure's list, and are given only where an element's atoms differ by 0.05 e or more.", "A Bader charge is not an oxidation state: in a salt it's usually smaller, and in an alloy it also counts how the atoms share the space.", "Our own script averages the atoms' charges, and gives any maximum of the density on a bond between two like atoms of a non-metal or metalloid to those atoms.", "Electrons between the atoms, as in an electride, count as an atom's unless the density has a maximum there."], "structure": {"cell": {"a": 7.438, "c": 4.21}, "sites": [["Ca", "1a", 0, 0, 0], ["Ag", "1c", "1/3", "2/3", 0], ["Ag", "3k", 0.7991, 0.2009, 0.5], ["Al", "3j", 0.536, 0.464, 0], ["Al", "3k", 0.2037, 0.7963, 0.5]], "relaxed_in": "r²SCAN", "starting_structure": "a calculated one from the Alexandria database"}, "values": {"mean_charges_e": {"Ca": 1.42, "Ag": -2.01, "Al": 1.11}, "charges_of_unlike_sites_e": {"Ag1": -2.92, "Ag2": -1.71}, "mean_basin_volumes_Å3": {"Ca": 14.9, "Ag": 28.2, "Al": 12.3}}, "ground_state": {"method": "r²SCAN", "program": "our DFT code", "energy_above_hull_meV_per_atom": 38, "magnetic_order": "none"}, "run_times": {"this_property": ["Our DFT code, r²SCAN single point with Bader charges (11 atoms, 588 k-points): 38 s on 4 vCPUs (AMD EPYC)."]}}